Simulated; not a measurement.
{"formula": "Au6ZnIn", "space_group": "P4/mmm", "property": "Mössbauer parameters", "of": {"nucleus": "197Au"}, "method": {"name": "r²SCAN", "program": "dft", "known_error": "Those of linear gold(I) were 11 to 38% too small, and those of square-planar gold(III) up to 1.9 mm/s off, most of all where the measured one is near zero."}, "notes": ["Spin–orbit coupling is left out, which can move the gradients at and beside Au and In. In our tests it moved some heavy elements' by next to nothing, and Bi's in Bi₂Se₃ by over half."], "structure": {"cell": {"a": 4.113, "c": 8.296}, "sites": [["Au", "1a", 0, 0, 0], ["Au", "1b", 0, 0, 0.5], ["Au", "4i", 0, 0.5, 0.2393], ["Zn", "1c", 0.5, 0.5, 0], ["In", "1d", 0.5, 0.5, 0.5]], "relaxed_in": "r²SCAN", "starting_structure": "a calculated one from the Alexandria database"}, "values": {"sites": {"Au1": {"isomer_shift_mm_per_s": null, "quadrupole_splitting_mm_per_s": -0.86, "Vzz_1e21_V_per_m2": -8.15, "asymmetry": 0, "Vzz_axis": "along c"}, "Au2": {"isomer_shift_mm_per_s": null, "quadrupole_splitting_mm_per_s": -0.93, "Vzz_1e21_V_per_m2": -8.78, "asymmetry": 0, "Vzz_axis": "along c"}, "Au3": {"isomer_shift_mm_per_s": null, "quadrupole_splitting_mm_per_s": -0.92, "Vzz_1e21_V_per_m2": -8.69, "asymmetry": 0.08, "Vzz_axis": "at right angles to c"}}}, "ground_state": {"method": "r²SCAN", "program": "dft", "energy_above_hull_meV_per_atom": 32, "magnetic_order": "none"}, "notes_on_the_results": {"notes": ["The parameters are for atoms at rest. Velocities are for the γ ray of 77.3 keV. The splitting has the sign of eQVzz, for the ground level's tabulated quadrupole moment Q of +547 mb (Stone, IAEA, INDC(NDS)-0833, 2021). A site's number counts its element's sites in the structure's order.", "At Au1 the isomer shift comes out as −0.02 mm/s.", "At Au2 the isomer shift comes out as +0.41 mm/s.", "At Au3 the isomer shift comes out as +0.08 mm/s.", "By Löwdin's projections in the DFT code, Au1's d orbitals hold 9.77 electrons, and dxy + dx²−y² − (dxz + dyz)/2 − dz² is +0.01, with z along the axis of Vzz; Au2's d orbitals hold 9.72 electrons, and dxy + dx²−y² − (dxz + dyz)/2 − dz² is −0.05, with z along the axis of Vzz; Au3's d orbitals hold 9.75 electrons, and dxy + dx²−y² − (dxz + dyz)/2 − dz² is −0.01, with z along the axis of Vzz. These counts move charge from anions to cations, so they compare only between sites with like neighbours, and to about 0.03 electron. A positive imbalance makes Vzz more positive, but uneven p orbitals, which aren't counted, often outweigh it.", "The isomer shift is against a source in Pt, from the density at the nucleus by a straight line that is fitted to the measured shifts of 12 sites. It misses those by nearly a fifth of their range, so the shift isn't given as a value."]}, "run_times": {"this_property": ["r²SCAN single point with electric field gradients (8 atoms, 2,744 k-points): 95 s on 4 vCPUs (Intel Xeon).", "r²SCAN single point with electric field gradients on a coarser k-mesh as a check (8 atoms, 1,280 k-points): 24 s on 4 vCPUs (Intel Xeon).", "r²SCAN single point (8 atoms, 648 k-points): 14 s on 4 vCPUs (AMD EPYC).", "Together these used 8.9 vCPU-minutes."]}}